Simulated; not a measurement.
{"formula": "Zn3Sb2(NH3)12S8·2NH3", "space_group": "P-1", "property": "orbital make-up of the electronic states", "method": {"name": "r²SCAN+rVV10, with Löwdin's projections of the states", "program": "our DFT code", "known_error": "In our tests on 61 crystals, our DFT code and VASP agreed within 0.05 eV on a centre and 1 point on a share nine times in ten, but another choice of orbitals often changes a share by 10 to 60% of itself, and typically moves a centre by 0.1 eV, or by 0.3 for an early metal's d and 0.7 for a metal's p."}, "notes": ["Our DFT code projects the states on free atoms' orbitals, made orthogonal by Löwdin's method, and our own script averages over energy, so counts and shares are approximate.", "A shell's centre is the mean energy of the middle 80% of its filled states, over all its element's atoms, and its marks are the means around their 10% and 90% points. Its count includes its share of the bonds, so a formally empty shell has one too.", "In our tests against measurement (in arXiv:1505.05245 and arXiv:2007.11150), r²SCAN put the d states of Zn and Cd 1.6 to 3.2 eV too high.", "Energies are from the valence-band top, and states are counted down to −12 eV, or −17 for Zn 3d and Sb 5s. A shell may have gaps between its marks, so its centre is a mean and needn't be a level. Weight in a distant band can pull a mark far out, and the centre too.", "The shares of the highest filled and the lowest empty state are means over any states that are degenerate with them. Those within 0.3 eV can differ, since a flatter band nearby can outweigh that state.", "The rest of the states lies in shells that aren't named, such as most elements' outer s, or in no orbital, as between the atoms. Most metals' empty p shells aren't projected on, so their neighbours' counts and shares take in part of that weight.", "These states are calculated without spin–orbit coupling, which would split Sb 5p.", "The remaining notes are on the crystal's structure and ground state.", "In a crystal of molecules, the gap in r²SCAN+rVV10 was typically 35 to 45% narrower than by G₀W₀ in our tests."], "caution": "Some of these results are doubtful; see the notes after them.", "values": {"filled_shells": {"Zn 3d": {"electrons_per_atom": 10.0, "centre_eV": -4.99, "lower_mark_eV": -6.1, "upper_mark_eV": -3.1}, "Sb 5s": {"electrons_per_atom": 1.3, "centre_eV": -10.37, "lower_mark_eV": -13.4, "upper_mark_eV": -6.5}, "Sb 5p": {"electrons_per_atom": 2.5, "centre_eV": -5.46, "lower_mark_eV": -11.6, "upper_mark_eV": -2.8}, "N 2p": {"electrons_per_atom": 4.4, "centre_eV": -5.49, "lower_mark_eV": -7.4, "upper_mark_eV": -1.6}, "H 1s": {"electrons_per_atom": 0.5, "centre_eV": -6.85, "lower_mark_eV": -7.6, "upper_mark_eV": -5.3}, "S 3p": {"electrons_per_atom": 4.8, "centre_eV": -1.16, "lower_mark_eV": -3.9, "upper_mark_eV": -0.2}}, "shares_within_0.3_eV_of_the_valence_band_top_percent": {"S 3p": 89, "N 2p": 7, "Zn 3d": 1, "H 1s": 1, "the rest": 2}, "shares_within_0.3_eV_of_the_conduction_band_bottom_percent": {"S 3p": 52, "Sb 5s": 28, "H 1s": 6, "N 2p": 2, "the rest": 11}, "shares_of_the_highest_filled_state_percent": {"S 3p": 91, "N 2p": 6, "Zn 3d": 1, "H 1s": 1, "the rest": 1}, "shares_of_the_lowest_empty_state_percent": {"S 3p": 45, "Sb 5s": 25, "H 1s": 11, "N 2p": 2, "the rest": 17}}, "structure": {"cell": {"a": 7.525, "b": 8.11, "c": 12.834, "alpha": 81.85, "beta": 86.02, "gamma": 75.29}, "sites": [["Zn", "1a", 0, 0, 0], ["Zn", "2i", 0.3641, 0.272, 0.5386], ["Sb", "2i", 0.2772, 0.3267, 0.2605], ["N", "2i", 0.0331, 0.7259, 0.9894], ["N", "2i", 0.1646, 0.0171, 0.8516], ["N", "2i", 0.1775, 0.1282, 0.5628], ["N", "2i", 0.2069, 0.5144, 0.5468], ["N", "2i", 0.2542, 0.9233, 0.0849], ["N", "2i", 0.3023, 0.4099, 0.8234], ["N", "2i", 0.4712, 0.7834, 0.3382], ["H", "2i", 0.0702, 0.6546, 0.0601], ["H", "2i", 0.0842, 0.3001, 0.0319], ["H", "2i", 0.0675, 0.178, 0.6096], ["H", "2i", 0.0988, 0.9743, 0.7979], ["H", "2i", 0.0939, 0.5139, 0.596], ["H", "2i", 0.1338, 0.6803, 0.9362], ["H", "2i", 0.1296, 0.1188, 0.4913], ["H", "2i", 0.1741, 0.138, 0.8225], ["H", "2i", 0.1643, 0.5709, 0.4733], ["H", "2i", 0.1675, 0.4441, 0.8041], ["H", "2i", 0.2408, 0.8449, 0.1529], ["H", "2i", 0.2372, 0.0065, 0.5966], ["H", "2i", 0.2981, 0.0242, 0.1038], ["H", "2i", 0.2948, 0.9395, 0.8559], ["H", "2i", 0.2769, 0.5903, 0.5754], ["H", "2i", 0.3083, 0.3869, 0.9033], ["H", "2i", 0.3573, 0.8553, 0.0408], ["H", "2i", 0.3533, 0.5149, 0.8015], ["H", "2i", 0.3722, 0.7159, 0.3435], ["H", "2i", 0.4006, 0.9094, 0.3246], ["H", "2i", 0.4514, 0.2524, 0.7286], ["S", "2i", 0.0845, 0.1451, 0.3098], ["S", "2i", 0.12, 0.6107, 0.2774], ["S", "2i", 0.4124, 0.306, 0.0943], ["S", "2i", 0.4766, 0.7502, 0.6196]], "relaxed_in": "r²SCAN+rVV10", "starting_structure": "a calculated one from the Materials Project"}, "ground_state": {"method": "r²SCAN+rVV10", "program": "our DFT code", "energy_above_hull_meV_per_atom": 0, "magnetic_order": "none"}, "notes_on_the_results": {"notes": ["What a shell has below the lowest energy that is counted, as in the 2s bands of N, O and F, is left out, so its count can be short. That limit may run through a band here, so the marks and centres of Sb 5p may depend on it."]}, "run_times": {"this_property": ["Our DFT code, r²SCAN+rVV10 single point with density of states (69 atoms, 48 k-points, 280-point k-mesh for the density of states): 7.1 min on 16 vCPUs (Intel Xeon)."]}}